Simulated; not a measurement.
{"material": "amorphous SiO₂/largely crystalline HfO₂ with an oxide layer of 75% Pb and 25% Sm", "family": "dipole layers between amorphous silica and largely crystalline hafnia", "design": {"dopant": "Pb", "codopant": "Sm", "share": 25}, "added_cations_1e14_per_cm2": {"Pb": 5.44, "Sm": 1.81}, "method": "Learned potentials made this structure. NEP89 quenched the two films, and PET-MAD relaxed them, and then, with every mass set to 25 u, melted the middle of the stack at 5000 K, held it at 3200 K for 4.5 ps, cooled it to 1400 K in 9 ps and then to 100 K, and relaxed it. r²SCAN in our DFT code at 500 eV (PAW, Γ point, dipole correction) then relaxed it for up to 12 steps, towards 0.12 eV/Å. Atoms tagged 0 stayed where the potentials put them, and those tagged 2 moved as one body. The undoped stacks' and crystalline oxides' values were calculated beforehand in our DFT code, with the same PAW files. A threshold shift is the vacuum step of a blank, which is the same stack with a layer of HfO₂, less this stack's. The learned potential is poor for open 4f shells, so it melted Y in place of Sm, and only the DFT relaxation tells the two apart. There Sm is trivalent, with its 4f electrons held in the core, so their levels are left out of the gap.", "check_against_measurements": "This method missed its check: for six elements, differences between mean shifts were 0.32 V off, where 0.25 was allowed and predicting no change gives 0.44. That supports a large change's direction, and not its size. The other quantities are unchecked. No measured shift was compared for Pb. No measured shift was compared for Sm.", "limits": "There is no silicon channel, gate metal or fixed charge, and the layer was put at the interface by hand. The potentials have no explicit long-range electrostatics. PET-MAD's energies favour large dipoles more than r²SCAN's do, so it probably exaggerates differences between layers. The slab's free faces can set its gap. The melt's height is fixed by an assumed volume for each oxide, which the added thickness mostly repeats.", "note": "This is one small glass. Its step scatters from glass to glass by 0.6 to 1.2 V, depending on the layer, so only the mean of many is a prediction. A state's shares are as our DFT code divides it among the atoms, and another division would give other shares.", "caution": "Some of these results are doubtful; see the notes after them.", "zero_of_the_shifts": "The blank only adds HfO₂ to HfO₂, which should shift nothing, yet its vacuum step lies 0.26 ± 0.05 V from that of the stack with no layer, for an unknown cause. So the zero of these shifts is unsure by about that much, and those from the blank were mostly more negative than the measured ones.", "threshold_shift_of_all_cells_V": {"mean": -0.701, "standard_error": 0.072, "cells": 126, "mean_from_the_stack_with_no_layer": -0.436}, "r2SCAN": {"vacuum_step_hafnia_less_silica_eV": -0.759, "slab_gap_eV": 3.485, "highest_filled_state_shares": {"O": 0.76, "Si": 0.0, "Hf": 0.03, "Pb": 0.2, "Sm": 0.0}, "lowest_empty_state_shares": {"O": 0.4, "Si": 0.02, "Hf": 0.14, "Pb": 0.44, "Sm": 0.01}, "threshold_shift_V": -0.656, "largest_force_left_eV_per_angstrom": 0.37, "dopants": {"Pb": {"effective_coordination_number": 3.86, "oxygen_bond_angstrom": 2.412, "share_of_its_oxygens_on_Si": 0.39, "share_of_its_oxygens_on_Hf": 0.56}, "Sm": {"effective_coordination_number": 5.99, "oxygen_bond_angstrom": 2.318, "share_of_its_oxygens_on_Si": 0.18, "share_of_its_oxygens_on_Hf": 0.82}}, "Si_O_Si_bridges": 44, "oxygens_on_one_Si": 8, "O_O_bonds": 0}, "structure_from_the_learned_potentials": {"cell_angstrom": [10.5, 10.5, 30.0], "elements": "O O O O O Si Si O Si Si Si O Si Si O O O Si O Si Si O O Si Si Si O O O O O Si O O O O O O O O Si O O O Si O O O O O O O O Si O O O Si Si O Si Si Si O Si O Si O O O O O Hf O O O Hf O Hf O O O O O O O Hf O O O Hf Hf O O O O Hf O O O O O O Hf Hf O Hf O Hf O O Hf O O Hf Hf O O Hf O Hf O Hf O Hf O Hf O O Hf O Hf O O Hf O O O O O O O Hf Hf Pb O O O Pb O Pb O O Sm Pb Sm O Pb Pb O O", "tags": "10101100000011110010110100110001001100111010000101011100101101001011011021122222121211221221222121211111111222211122211221121112221212122121121111111111111111111", "positions_angstrom": [[10.102, 6.459, 12.08], [6.463, 9.793, 5.489], [7.525, 5.64, 12.624], [7.145, 3.904, 5.87], [4.696, 5.577, 12.209], [9.447, 0.835, 9.292], [5.062, 9.721, 6.327], [4.737, 3.018, 6.413], [2.286, 0.317, 6.407], [1.471, 7.931, 7.676], [6.609, 5.971, 8.762], [3.157, 4.156, 8.143], [0.805, 7.422, 12.641], [9.06, 5.165, 12.146], [1.385, 8.253, 9.273], [0.476, 7.714, 14.176], [5.326, 6.929, 8.388], [5.747, 4.28, 6.605], [1.093, 8.793, 11.763], [3.699, 2.698, 7.603], [1.296, 9.518, 10.307], [4.413, 1.499, 11.487], [3.79, 0.089, 5.771], [3.409, 6.251, 11.455], [8.681, 3.822, 6.438], [6.807, 9.943, 8.756], [10.346, 10.249, 10.078], [5.582, 0.253, 13.555], [4.597, 8.189, 6.217], [6.177, 4.528, 8.156], [0.676, 4.201, 8.782], [3.501, 1.516, 10.161], [8.748, 3.639, 8.058], [8.982, 10.395, 5.55], [9.385, 4.022, 13.219], [6.614, 6.391, 10.309], [1.889, 9.407, 7.118], [8.011, 6.479, 8.042], [9.746, 2.251, 9.999], [7.811, 0.567, 9.395], [2.172, 4.126, 9.429], [4.516, 2.015, 8.822], [2.297, 6.666, 12.572], [9.978, 0.842, 7.766], [9.97, 1.032, 6.15], [5.452, 10.163, 7.866], [8.366, 7.775, 5.727], [2.382, 2.715, 10.213], [2.732, 6.909, 7.423], [1.797, 1.377, 14.753], [0.962, 0.732, 5.543], [4.104, 2.47, 14.013], [2.566, 0.102, 10.128], [2.875, 2.544, 15.078], [9.45, 2.54, 5.791], [2.49, 1.681, 7.28], [4.091, 7.533, 10.68], [7.912, 9.303, 6.068], [5.71, 7.718, 10.714], [6.304, 9.066, 10.045], [9.066, 6.73, 6.782], [6.045, 6.223, 12.99], [4.341, 6.862, 7.078], [4.889, 5.607, 6.173], [5.141, 1.721, 12.976], [9.337, 5.275, 6.1], [9.69, 3.748, 9.381], [6.084, 7.787, 12.328], [0.046, 7.358, 7.112], [2.607, 5.329, 10.408], [9.082, 4.693, 10.547], [7.828, 9.237, 7.702], [9.657, 9.398, 22.971], [10.343, 10.043, 15.848], [7.56, 0.171, 18.41], [0.27, 0.648, 22.691], [6.988, 7.647, 24.062], [5.837, 2.398, 24.501], [4.398, 2.396, 22.982], [3.029, 9.389, 24.444], [7.258, 9.442, 20.618], [0.585, 5.898, 24.507], [0.175, 2.423, 20.812], [5.838, 5.901, 24.501], [2.592, 3.864, 19.498], [10.097, 5.885, 20.9], [6.989, 4.148, 24.067], [3.028, 5.892, 24.455], [4.762, 9.405, 20.89], [0.27, 4.146, 22.695], [9.654, 2.398, 22.974], [0.881, 7.623, 20.649], [2.992, 0.646, 22.496], [5.517, 4.146, 22.685], [3.029, 2.388, 24.46], [9.966, 5.945, 16.503], [9.656, 5.898, 22.97], [10.251, 0.272, 18.724], [0.585, 2.395, 24.511], [7.919, 1.58, 15.742], [0.207, 2.717, 16.512], [4.994, 0.439, 18.783], [9.999, 9.395, 20.9], [0.815, 0.514, 20.378], [9.099, 6.175, 18.478], [7.687, 7.333, 19.498], [9.581, 8.285, 15.58], [5.519, 7.644, 22.676], [4.4, 5.894, 22.981], [2.995, 7.634, 22.496], [8.276, 2.402, 24.439], [6.002, 7.758, 20.494], [4.922, 2.376, 20.832], [2.176, 6.151, 20.336], [1.737, 7.643, 24.08], [1.736, 4.143, 24.087], [8.245, 4.148, 22.482], [2.024, 9.235, 20.337], [3.695, 5.655, 19.08], [8.245, 0.652, 22.482], [6.986, 0.648, 24.065], [8.592, 8.093, 17.326], [6.252, 0.652, 20.352], [8.276, 9.398, 24.432], [0.929, 4.296, 20.477], [7.376, 2.277, 20.17], [8.726, 9.204, 19.133], [2.993, 4.136, 22.503], [0.586, 9.396, 24.508], [4.402, 9.394, 22.973], [2.769, 9.372, 17.278], [1.738, 0.644, 24.083], [2.276, 4.101, 15.121], [0.273, 7.648, 22.686], [6.425, 4.032, 20.363], [5.837, 9.398, 24.494], [8.277, 5.902, 24.434], [10.404, 7.685, 18.968], [8.247, 7.646, 22.479], [4.564, 7.618, 18.982], [2.679, 5.611, 17.342], [5.515, 0.648, 22.68], [0.899, 4.57, 16.757], [3.556, 9.507, 19.023], [3.425, 6.25, 15.12], [0.117, 4.627, 18.657], [5.194, 5.853, 20.853], [3.295, 2.169, 16.62], [8.706, 2.186, 17.998], [7.828, 4.761, 19.165], [6.61, 10.333, 16.158], [5.691, 6.096, 14.535], [5.157, 4.253, 18.774], [3.937, 2.387, 18.708], [10.054, 1.482, 14.424], [1.469, 0.549, 16.937], [6.454, 2.643, 12.858], [7.408, 3.661, 14.56], [7.419, 9.909, 12.703], [2.326, 0.922, 19.111], [8.007, 8.938, 14.622]]}, "structure_after_r2SCAN": {"cell_angstrom": [10.5, 10.5, 30.0], "elements": "O O O O O Si Si O Si Si Si O Si Si O O O Si O Si Si O O Si Si Si O O O O O Si O O O O O O O O Si O O O Si O O O O O O O O Si O O O Si Si O Si Si Si O Si O Si O O O O O Hf O O O Hf O Hf O O O O O O O Hf O O O Hf Hf O O O O Hf O O O O O O Hf Hf O Hf O Hf O O Hf O O Hf Hf O O Hf O Hf O Hf O Hf O Hf O O Hf O Hf O O Hf O O O O O O O Hf Hf Pb O O O Pb O Pb O O Sm Pb Sm O Pb Pb O O", "tags": "10101100000011110010110100110001001100111010000101011100101101001011011021122222121211221221222121211111111222211122211221121112221212122121121111111111111111111", "positions_angstrom": [[10.209, 6.503, 12.096], [6.463, 9.793, 5.489], [7.622, 5.77, 12.65], [7.145, 3.904, 5.87], [4.872, 5.623, 12.244], [9.445, 0.848, 9.292], [5.062, 9.721, 6.327], [4.737, 3.018, 6.413], [2.286, 0.317, 6.407], [1.471, 7.931, 7.676], [6.609, 5.971, 8.762], [3.157, 4.156, 8.143], [0.979, 7.42, 12.587], [9.125, 5.25, 12.139], [1.36, 8.244, 9.262], [0.824, 7.731, 14.139], [5.326, 6.929, 8.388], [5.747, 4.28, 6.605], [1.168, 8.815, 11.734], [3.699, 2.698, 7.603], [1.299, 9.522, 10.276], [4.472, 1.381, 11.375], [3.79, 0.089, 5.771], [3.552, 6.2, 11.467], [8.681, 3.822, 6.438], [6.807, 9.943, 8.756], [10.347, 10.262, 10.078], [5.573, 0.19, 13.494], [4.597, 8.189, 6.217], [6.177, 4.528, 8.156], [0.676, 4.201, 8.782], [3.5, 1.478, 10.11], [8.748, 3.639, 8.058], [8.982, 10.395, 5.55], [9.436, 4.072, 13.181], [6.671, 6.406, 10.295], [1.889, 9.407, 7.118], [8.011, 6.479, 8.042], [9.736, 2.269, 9.998], [7.809, 0.587, 9.368], [2.185, 4.109, 9.44], [4.516, 2.015, 8.822], [2.429, 6.669, 12.514], [9.978, 0.842, 7.766], [9.97, 1.032, 6.15], [5.452, 10.163, 7.866], [8.366, 7.775, 5.727], [2.38, 2.676, 10.193], [2.732, 6.909, 7.423], [2.133, 1.582, 14.25], [0.962, 0.732, 5.543], [4.461, 2.714, 13.666], [2.562, 0.082, 10.05], [3.134, 2.814, 14.619], [9.45, 2.54, 5.791], [2.49, 1.681, 7.28], [4.161, 7.498, 10.659], [7.912, 9.303, 6.068], [5.766, 7.724, 10.716], [6.324, 9.073, 10.026], [9.066, 6.73, 6.782], [6.147, 6.39, 13.043], [4.341, 6.862, 7.078], [4.889, 5.607, 6.173], [5.293, 1.626, 12.788], [9.337, 5.275, 6.1], [9.69, 3.769, 9.384], [6.167, 7.887, 12.292], [0.046, 7.358, 7.112], [2.741, 5.246, 10.439], [9.122, 4.748, 10.543], [7.828, 9.237, 7.702], [10.294, 9.574, 22.558], [10.676, 10.203, 15.506], [8.096, 0.398, 18.183], [0.906, 0.824, 22.278], [7.625, 7.824, 23.649], [6.474, 2.574, 24.088], [5.034, 2.572, 22.568], [3.666, 9.566, 24.03], [7.805, 9.589, 20.304], [1.222, 6.075, 24.094], [0.792, 2.59, 20.392], [6.474, 6.078, 24.088], [3.183, 4.047, 19.076], [10.656, 6.058, 20.453], [7.626, 4.325, 23.654], [3.664, 6.069, 24.042], [5.315, 9.592, 20.455], [0.907, 4.322, 22.281], [10.291, 2.574, 22.56], [1.427, 7.796, 20.204], [3.628, 0.823, 22.083], [6.154, 4.322, 22.272], [3.665, 2.565, 24.047], [10.295, 6.13, 16.214], [10.292, 6.074, 22.557], [10.796, 0.437, 18.353], [1.222, 2.572, 24.098], [8.15, 1.789, 15.537], [0.549, 2.957, 16.071], [5.564, 0.577, 18.34], [10.6, 9.561, 20.506], [1.393, 0.677, 19.966], [9.633, 6.283, 18.205], [8.254, 7.45, 19.23], [9.854, 8.474, 15.315], [6.155, 7.82, 22.262], [5.037, 6.07, 22.567], [3.632, 7.81, 22.082], [8.913, 2.578, 24.026], [6.545, 7.918, 20.091], [5.489, 2.555, 20.398], [2.74, 6.332, 19.932], [2.374, 7.82, 23.667], [2.372, 4.319, 23.674], [8.882, 4.324, 22.069], [2.598, 9.387, 19.917], [4.238, 5.838, 18.652], [8.882, 0.828, 22.069], [7.622, 0.825, 23.651], [8.911, 8.384, 17.056], [6.834, 0.814, 19.943], [8.913, 9.575, 24.018], [1.524, 4.471, 20.046], [7.95, 2.463, 19.888], [9.264, 9.38, 18.814], [3.629, 4.312, 22.09], [1.223, 9.572, 24.095], [5.039, 9.571, 22.56], [3.383, 9.43, 16.811], [2.374, 0.82, 23.669], [2.478, 4.305, 14.647], [0.91, 7.825, 22.273], [6.932, 4.179, 20.012], [6.474, 9.574, 24.081], [8.914, 6.078, 24.021], [10.931, 7.887, 18.533], [8.884, 7.822, 22.066], [5.122, 7.791, 18.549], [3.16, 5.896, 16.936], [6.152, 0.824, 22.266], [1.304, 4.796, 16.266], [4.12, 9.678, 18.623], [3.717, 7.343, 15.21], [0.693, 4.776, 18.249], [5.712, 6.03, 20.453], [3.57, 2.431, 16.156], [9.23, 2.443, 17.694], [8.365, 4.855, 18.786], [7.036, 10.409, 16.025], [5.796, 6.486, 14.578], [5.739, 4.477, 18.363], [4.525, 2.58, 18.146], [10.35, 1.824, 14.077], [1.919, 0.66, 16.48], [6.774, 2.247, 12.572], [7.338, 3.559, 14.322], [7.519, 10.12, 12.517], [2.91, 1.036, 18.659], [8.3, 9.111, 14.344]]}, "notes_on_the_results": {"known_limit": "Where our DFT code holds a lanthanide's 4f shell in the core, it uses pslibrary's PAW files with an added f projector. That projector was set by agreement with VASP, so a repeat in VASP isn't wholly independent. "}, "run_times": ["melt and quench of 2 cells with the learned potential PET-MAD, 64 runs (161 atoms): 2,015 to 6,331 s each on 4 vCPUs (AMD EPYC, Intel Xeon).", "r²SCAN relaxation in our DFT code, 127 runs (161 atoms): 126 to 974 s each on 16 vCPUs (AMD EPYC, Intel Xeon).", "HSE06 single point in our DFT code, 4 runs (161 atoms): 677 to 1,255 s each on 16 vCPUs (AMD EPYC, Intel Xeon)."]}